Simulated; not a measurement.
{"formula": "Ca2[B3O3(OH)6](OH)·3H2O", "space_group": "P-1", "property": "orbital make-up of the electronic states", "method": {"name": "r²SCAN, with Löwdin's projections of the states", "program": "our DFT code", "known_error": "In our tests on 61 crystals, our DFT code and VASP agreed within 0.05 eV on a centre and 1 point on a share nine times in ten, but another choice of orbitals often changes a share by 10 to 60% of itself, and typically moves a centre by 0.1 eV, or by 0.3 for an early metal's d and 0.7 for a metal's p."}, "notes": ["Our DFT code projects the states on free atoms' orbitals, made orthogonal by Löwdin's method, and our own script averages over energy, so counts and shares are approximate.", "A shell's centre is the mean energy of the middle 80% of its filled states, over all its element's atoms, and its marks are the means around their 10% and 90% points. Its count includes its share of the bonds, so a formally empty shell has one too.", "What a shell has below the lowest energy that is counted, as in the 2s bands of N, O and F, is left out, so its count can be short.", "Energies are from the valence-band top, and states are counted down to −12 eV. A shell may have gaps between its marks, so its centre is a mean and needn't be a level. Weight in a distant band can pull a mark far out, and the centre too.", "The shares of the highest filled and the lowest empty state are means over any states that are degenerate with them. Those within 0.3 eV can differ, since a flatter band nearby can outweigh that state.", "The empty d shell of Ca is projected on for the shares, and not for the counts.", "The d shell of Ca is wide enough to take in part of the neighbours' states, so its weight in the filled states can be too high.", "The remaining notes are on the crystal's structure and ground state.", "The gap in r²SCAN is typically 20 to 30% too narrow, by our tests."], "caution": "Some of these results are doubtful; see the notes after them.", "values": {"filled_shells": {"H 1s": {"electrons_per_atom": 0.4, "centre_eV": -6.31, "lower_mark_eV": -8.0, "upper_mark_eV": -3.5}, "B 2p": {"electrons_per_atom": 1.1, "centre_eV": -5.13, "lower_mark_eV": -7.3, "upper_mark_eV": -2.5}, "O 2p": {"electrons_per_atom": 5.0, "centre_eV": -2.97, "lower_mark_eV": -7.1, "upper_mark_eV": -0.4}}, "shares_within_0.3_eV_of_the_valence_band_top_percent": {"O 2p": 97, "Ca 3d": 1, "the rest": 1}, "shares_within_0.3_eV_of_the_conduction_band_bottom_percent": {"H 1s": 35, "O 2p": 6, "Ca 3d": 1, "B 2p": 1, "the rest": 57}, "shares_of_the_highest_filled_state_percent": {"O 2p": 97, "Ca 3d": 1, "the rest": 1}, "shares_of_the_lowest_empty_state_percent": {"H 1s": 34, "O 2p": 4, "Ca 3d": 1, "B 2p": 1, "the rest": 60}}, "structure": {"cell": {"a": 7.268, "b": 7.929, "c": 9.824, "alpha": 107.53, "beta": 110.82, "gamma": 94.74}, "sites": [["Ca", "2i", 0.0819, 0.3852, 0.328], ["Ca", "2i", 0.2418, 0.4187, 0.9652], ["H", "2i", 0.0055, 0.2464, 0.5981], ["H", "2i", 0.0764, 0.0432, 0.3771], ["H", "2i", 0.1277, 0.1302, 0.0834], ["H", "2i", 0.1504, 0.9344, 0.6488], ["H", "2i", 0.3072, 0.4933, 0.6897], ["H", "2i", 0.3379, 0.6475, 0.6272], ["H", "2i", 0.3588, 0.75, 0.9431], ["H", "2i", 0.3344, 0.0621, 0.9993], ["H", "2i", 0.3735, 0.9946, 0.572], ["H", "2i", 0.3946, 0.0705, 0.8586], ["H", "2i", 0.4134, 0.5945, 0.2983], ["H", "2i", 0.4366, 0.2966, 0.7764], ["H", "2i", 0.4679, 0.2724, 0.4607], ["B", "2i", 0.135, 0.7835, 0.0281], ["B", "2i", 0.1903, 0.7369, 0.2876], ["B", "2i", 0.3561, 0.029, 0.2876], ["O", "2i", 0.0017, 0.68, 0.3056], ["O", "2i", 0.0117, 0.869, 0.6059], ["O", "2i", 0.0812, 0.2405, 0.0706], ["O", "2i", 0.1427, 0.6694, 0.1214], ["O", "2i", 0.2168, 0.6988, 0.9102], ["O", "2i", 0.2342, 0.548, 0.609], ["O", "2i", 0.2408, 0.9692, 0.1186], ["O", "2i", 0.2581, 0.932, 0.3593], ["O", "2i", 0.3325, 0.6317, 0.3595], ["O", "2i", 0.3646, 0.2239, 0.3536], ["O", "2i", 0.3778, 0.1422, 0.9522], ["O", "2i", 0.4361, 0.0077, 0.6821], ["O", "2i", 0.4476, 0.4259, 0.8205]], "relaxed_in": "r²SCAN", "starting_structure": "a measured one from the Crystallography Open Database"}, "ground_state": {"method": "r²SCAN", "program": "our DFT code", "energy_above_hull_meV_per_atom": 2, "magnetic_order": "none"}, "notes_on_the_results": {"notes": ["The rest of the states lies in shells that aren't named, such as most elements' outer s, or in no orbital, as between the atoms. At the conduction-band bottom it is so large that the named shells are a poor description. Most metals' empty p shells aren't projected on, so their neighbours' counts and shares take in part of that weight."]}, "run_times": {"this_property": ["Our DFT code, r²SCAN single point with density of states, 2 runs (62 atoms, 48 k-points, 504-point k-mesh for the density of states): 2.9 to 3.4 min each on 16 vCPUs (AMD EPYC).", "Of these, the runs added for the analysis of the shells (methods run: r²SCAN) used 47 vCPU-minutes.", "Of these, the runs added for the analysis of the band edges (methods run: r²SCAN) used 54 vCPU-minutes.", "A calculation may also rest on runs that weren't added for it."]}}